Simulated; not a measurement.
{"material": "amorphous SiO₂/largely crystalline HfO₂ with an oxide layer of 75% Na and 25% Sn", "family": "dipole layers between amorphous silica and largely crystalline hafnia", "design": {"dopant": "Sn", "codopant": "Na", "share": 75}, "added_cations_1e14_per_cm2": {"Na": 5.44, "Sn": 1.81}, "method": "Learned potentials made this structure. NEP89 quenched the two films, and PET-MAD relaxed them, and then, with every mass set to 25 u, melted the middle of the stack at 5000 K, held it at 3200 K for 4.5 ps, cooled it to 1400 K in 9 ps and then to 100 K, and relaxed it. r²SCAN at 500 eV (PAW, Γ point, dipole correction) then relaxed it for up to 12 steps, towards 0.12 eV/Å. Atoms tagged 0 stayed where the potentials put them, and those tagged 2 moved as one body. The undoped stacks' and crystalline oxides' values were calculated beforehand in the DFT code, with the same PAW files. A threshold shift is the vacuum step of a blank, which is the same stack with a layer of HfO₂, less this stack's.", "check_against_measurements": "This method missed its check: for six elements, differences between mean shifts were 0.32 V off, where 0.25 was allowed and predicting no change gives 0.44. That supports a large change's direction, and not its size. The other quantities are unchecked. No measured shift was compared for Na. No measured shift was compared for Sn.", "limits": "There is no silicon channel, gate metal or fixed charge, and the layer was put at the interface by hand. The potentials have no explicit long-range electrostatics. PET-MAD's energies favour large dipoles more than r²SCAN's do, so it probably exaggerates differences between layers. The slab's free faces can set its gap. The melt's height is fixed by an assumed volume for each oxide, which the added thickness mostly repeats.", "note": "This is one small glass. Its step scatters from glass to glass by 0.6 to 1.2 V, depending on the layer, so only the mean of many is a prediction. A state's shares are as the DFT code divides it among the atoms, and another division would give other shares.", "zero_of_the_shifts": "The blank only adds HfO₂ to HfO₂, which should shift nothing, yet its vacuum step lies 0.26 ± 0.05 V from that of the stack with no layer, for an unknown cause. So the zero of these shifts is unsure by about that much, and those from the blank were mostly more negative than the measured ones.", "threshold_shift_of_all_cells_V": {"mean": -1.238, "standard_error": 0.077, "cells": 121, "mean_from_the_stack_with_no_layer": -0.966}, "r2SCAN": {"vacuum_step_hafnia_less_silica_eV": 0.572, "slab_gap_eV": 3.051, "highest_filled_state_shares": {"Si": 0.0, "O": 0.95, "Hf": 0.05, "Na": 0.0, "Sn": 0.0}, "lowest_empty_state_shares": {"Si": 0.06, "O": 0.57, "Hf": 0.03, "Na": 0.06, "Sn": 0.28}, "threshold_shift_V": -1.82, "largest_force_left_eV_per_angstrom": 0.087, "dopants": {"Na": {"effective_coordination_number": 3.87, "oxygen_bond_angstrom": 2.343, "share_of_its_oxygens_on_Si": 0.75, "share_of_its_oxygens_on_Hf": 0.42}, "Sn": {"effective_coordination_number": 3.92, "oxygen_bond_angstrom": 1.948, "share_of_its_oxygens_on_Si": 0.75, "share_of_its_oxygens_on_Hf": 0.25}}, "Si_O_Si_bridges": 44, "oxygens_on_one_Si": 10, "O_O_bonds": 0}, "structure_from_the_learned_potentials": {"cell_angstrom": [10.5, 10.5, 28.0], "elements": "Si O O O O O O Si O Si O O Si O Si Si O O O O O O O Si O Si Si Si O Si O O Si O Si O O O Si Si O O O O O O Si Si O O O O O O Si Si O O O O O Si Si O O O O Si O Si O Si Hf O O Hf O O Hf Hf Hf O O Hf O O Hf O O O O O O Hf Hf O O Hf O O O O O O O O Hf O O Hf O O Hf Hf O O Hf O O O O O O Hf O Hf O O O Hf O O O Hf Hf Hf Hf O O O O O Hf Hf Na Na Na O Na Sn Na Sn O O O O O O Na", "tags": "111010101010111010011001010101100011111010010110000111001101001101000001211112221112221121212212111211121112221221221211222121111212212121212222111111111111111", "positions_angstrom": [[8.358, 3.998, 11.96], [2.87, 10.325, 11.137], [1.253, 5.822, 13.643], [4.388, 4.452, 6.153], [3.772, 5.749, 12.951], [7.135, 4.186, 6.086], [9.577, 3.012, 11.156], [8.097, 5.47, 6.461], [8.041, 2.698, 12.945], [2.338, 1.19, 5.897], [6.392, 1.169, 9.905], [5.652, 2.505, 7.53], [5.816, 7.599, 9.703], [7.167, 6.697, 9.843], [0.469, 5.628, 12.237], [0.326, 8.301, 8.522], [8.539, 8.096, 12.25], [5.387, 7.601, 8.13], [7.51, 8.94, 7.064], [8.394, 10.319, 10.943], [3.002, 4.372, 15.112], [2.685, 3.723, 7.865], [7.8, 0.941, 7.654], [0.634, 3.09, 10.91], [9.202, 10.196, 5.508], [7.556, 2.577, 14.525], [0.176, 9.542, 5.84], [2.779, 5.761, 14.339], [9.549, 5.746, 5.76], [2.93, 1.416, 11.264], [0.176, 6.925, 11.359], [5.148, 8.707, 5.868], [6.307, 1.23, 8.302], [0.181, 9.492, 7.454], [1.944, 8.998, 11.046], [4.7, 6.804, 10.601], [9.576, 8.325, 9.556], [2.846, 7.979, 11.953], [7.348, 5.212, 9.206], [5.132, 10.328, 6.125], [9.511, 5.026, 12.671], [1.743, 5.409, 5.925], [5.978, 4.854, 8.366], [1.472, 1.965, 11.733], [0.517, 6.892, 7.732], [3.317, 1.987, 9.775], [4.21, 7.1, 12.128], [0.481, 6.482, 6.158], [0.49, 7.967, 5.372], [2.345, 2.781, 5.439], [3.814, 0.568, 5.579], [6.061, 9.074, 10.296], [1.663, 8.572, 9.484], [1.238, 4.546, 11.285], [2.765, 4.144, 6.295], [6.256, 7.944, 6.8], [7.638, 4.187, 10.414], [5.506, 7.673, 12.961], [8.501, 5.274, 8.036], [6.217, 0.147, 12.458], [6.557, 0.323, 5.462], [7.849, 10.387, 6.393], [6.808, 10.391, 10.945], [0.449, 9.359, 11.658], [1.267, 0.123, 5.267], [0.835, 2.635, 9.344], [5.297, 0.058, 7.75], [2.272, 2.344, 8.61], [1.971, 1.234, 7.48], [5.749, 4.013, 6.976], [7.004, 6.656, 6.181], [9.741, 8.305, 11.194], [9.874, 2.2, 22.297], [8.088, 3.854, 15.328], [6.975, 3.965, 19.11], [0.313, 5.751, 18.543], [9.766, 0.196, 18.297], [3.476, 3.949, 22.724], [2.034, 7.448, 21.202], [4.624, 5.698, 22.29], [2.965, 3.934, 17.274], [6.834, 5.619, 17.116], [4.483, 7.459, 18.865], [9.872, 5.7, 22.306], [5.874, 5.698, 20.705], [5.916, 0.447, 22.671], [0.421, 2.176, 18.522], [1.836, 9.239, 17.034], [8.724, 7.451, 22.733], [1.776, 0.484, 19.053], [8.728, 0.456, 22.732], [9.776, 7.709, 18.235], [8.725, 3.948, 22.727], [4.623, 9.195, 22.296], [8.103, 0.674, 17.198], [0.624, 9.193, 20.721], [7.264, 9.24, 17.065], [8.245, 3.944, 17.471], [6.874, 2.297, 17.179], [0.667, 3.951, 22.67], [7.038, 7.425, 18.978], [1.624, 5.689, 17.077], [9.43, 2.29, 17.103], [3.152, 9.196, 20.908], [9.378, 5.628, 17.007], [7.937, 1.075, 15.052], [3.053, 7.404, 17.297], [8.403, 2.201, 20.908], [0.668, 0.45, 22.67], [7.289, 7.45, 21.199], [4.493, 0.408, 18.662], [3.476, 7.448, 22.723], [9.875, 9.199, 22.308], [5.523, 5.683, 18.662], [8.402, 9.202, 20.921], [3.148, 5.698, 20.907], [3.191, 0.453, 17.078], [0.63, 2.199, 20.715], [4.411, 3.936, 18.869], [7.021, 0.477, 19.021], [0.622, 5.703, 20.719], [3.154, 2.197, 20.914], [5.917, 3.955, 22.671], [5.507, 2.226, 18.631], [3.476, 0.446, 22.727], [5.711, 9.166, 18.552], [9.763, 3.984, 18.879], [4.218, 2.288, 16.975], [1.749, 3.906, 18.987], [7.29, 0.451, 21.204], [1.76, 7.426, 19.039], [8.401, 5.701, 20.918], [5.916, 7.444, 22.666], [8.071, 7.26, 17.119], [7.287, 3.951, 21.199], [0.603, 9.234, 18.608], [4.623, 2.198, 22.303], [3.887, 0.23, 15.012], [5.877, 2.204, 20.72], [4.187, 5.661, 17.11], [0.666, 7.45, 22.68], [5.877, 9.194, 20.714], [2.038, 3.948, 21.198], [2.039, 0.447, 21.2], [8.931, 0.372, 13.046], [4.843, 8.598, 14.924], [10.275, 4.771, 15.132], [7.058, 5.044, 12.636], [5.086, 4.017, 12.081], [5.003, 1.092, 13.725], [9.273, 1.278, 9.484], [7.373, 6.875, 13.246], [4.023, 1.999, 12.27], [4.371, 9.049, 16.994], [7.767, 7.327, 15.07], [1.739, 2.124, 17.007], [3.094, 7.113, 15.156], [5.908, 2.703, 14.348], [5.522, 4.614, 15.474]]}, "structure_after_r2SCAN": {"cell_angstrom": [10.5, 10.5, 28.0], "elements": "Si O O O O O O Si O Si O O Si O Si Si O O O O O O O Si O Si Si Si O Si O O Si O Si O O O Si Si O O O O O O Si Si O O O O O O Si Si O O O O O Si Si O O O O Si O Si O Si Hf O O Hf O O Hf Hf Hf O O Hf O O Hf O O O O O O Hf Hf O O Hf O O O O O O O O Hf O O Hf O O Hf Hf O O Hf O O O O O O Hf O Hf O O O Hf O O O Hf Hf Hf Hf O O O O O Hf Hf Na Na Na O Na Sn Na Sn O O O O O O Na", "tags": "111010101010111010011001010101100011111010010110000111001101001101000001211112221112221121212212111211121112221221221211222121111212212121212222111111111111111", "positions_angstrom": [[8.246, 3.893, 11.853], [2.711, 10.357, 11.156], [1.076, 5.756, 13.462], [4.388, 4.452, 6.153], [3.572, 5.616, 12.684], [7.135, 4.186, 6.086], [9.524, 2.926, 11.084], [8.097, 5.47, 6.461], [7.939, 2.55, 12.758], [2.338, 1.19, 5.897], [6.478, 1.105, 9.898], [5.652, 2.505, 7.53], [5.757, 7.554, 9.701], [7.102, 6.638, 9.89], [0.271, 5.713, 12.054], [0.326, 8.301, 8.522], [8.334, 8.036, 12.141], [5.387, 7.601, 8.13], [7.51, 8.94, 7.064], [8.405, 10.118, 10.936], [2.829, 4.214, 14.821], [2.685, 3.723, 7.865], [7.8, 0.941, 7.654], [0.562, 3.142, 10.814], [9.202, 10.196, 5.508], [7.483, 2.43, 14.348], [0.176, 9.542, 5.84], [2.618, 5.626, 14.094], [9.549, 5.746, 5.76], [2.857, 1.439, 11.264], [0.011, 7.082, 11.301], [5.148, 8.707, 5.868], [6.307, 1.23, 8.302], [0.181, 9.492, 7.454], [1.804, 9.013, 11.067], [4.546, 6.787, 10.464], [9.502, 8.377, 9.445], [2.736, 7.979, 11.914], [7.34, 5.192, 9.194], [5.132, 10.328, 6.125], [9.317, 5.054, 12.453], [1.743, 5.409, 5.925], [5.978, 4.854, 8.366], [1.452, 2.116, 11.708], [0.517, 6.892, 7.732], [3.304, 1.983, 9.772], [4.054, 7.021, 12.006], [0.481, 6.482, 6.158], [0.49, 7.967, 5.372], [2.345, 2.781, 5.439], [3.814, 0.568, 5.579], [6.03, 9.029, 10.256], [1.619, 8.597, 9.489], [1.026, 4.669, 11.038], [2.765, 4.144, 6.295], [6.256, 7.944, 6.8], [7.596, 4.073, 10.297], [5.39, 7.494, 12.812], [8.501, 5.274, 8.036], [6.139, 0.067, 12.399], [6.557, 0.323, 5.462], [7.849, 10.387, 6.393], [6.785, 10.299, 10.948], [0.304, 9.458, 11.607], [1.267, 0.123, 5.267], [0.807, 2.604, 9.282], [5.297, 0.058, 7.75], [2.272, 2.344, 8.61], [1.971, 1.234, 7.48], [5.749, 4.013, 6.976], [7.004, 6.656, 6.181], [9.489, 8.506, 11.103], [9.709, 2.041, 22.005], [8.097, 3.703, 15.083], [6.805, 3.798, 18.821], [0.176, 5.587, 18.263], [9.62, 0.018, 18.022], [3.311, 3.79, 22.431], [1.868, 7.288, 20.91], [4.459, 5.538, 21.997], [2.821, 3.766, 16.989], [6.688, 5.448, 16.833], [4.328, 7.293, 18.57], [9.707, 5.54, 22.013], [5.709, 5.539, 20.412], [5.751, 0.288, 22.379], [0.268, 2.024, 18.245], [1.65, 9.063, 16.731], [8.559, 7.291, 22.44], [1.643, 0.321, 18.734], [8.562, 0.297, 22.439], [9.623, 7.558, 17.972], [8.56, 3.789, 22.435], [4.457, 9.035, 22.003], [7.958, 0.499, 16.95], [0.458, 9.033, 20.428], [7.083, 9.085, 16.788], [8.109, 3.79, 17.214], [6.733, 2.136, 16.878], [0.502, 3.792, 22.378], [6.874, 7.262, 18.698], [1.459, 5.523, 16.763], [9.278, 2.12, 16.869], [2.986, 9.037, 20.616], [9.231, 5.48, 16.764], [7.87, 0.913, 14.815], [2.902, 7.25, 17.021], [8.238, 2.041, 20.616], [0.502, 0.29, 22.378], [7.124, 7.29, 20.906], [4.338, 0.254, 18.419], [3.31, 7.288, 22.43], [9.709, 9.039, 22.015], [5.367, 5.511, 18.372], [8.237, 9.042, 20.628], [2.983, 5.538, 20.614], [3.0, 0.283, 16.884], [0.465, 2.039, 20.422], [4.248, 3.767, 18.566], [6.862, 0.328, 18.732], [0.457, 5.543, 20.426], [2.989, 2.037, 20.621], [5.751, 3.795, 22.378], [5.363, 2.067, 18.337], [3.311, 0.286, 22.434], [5.548, 9.011, 18.28], [9.612, 3.828, 18.617], [4.056, 2.095, 16.687], [1.593, 3.762, 18.686], [7.125, 0.291, 20.911], [1.609, 7.257, 18.742], [8.236, 5.541, 20.625], [5.75, 7.285, 22.374], [7.922, 7.099, 16.883], [7.122, 3.791, 20.906], [0.441, 9.059, 18.324], [4.457, 2.038, 22.01], [3.706, 0.035, 14.762], [5.711, 2.045, 20.427], [4.03, 5.5, 16.822], [0.501, 7.29, 22.388], [5.712, 9.034, 20.421], [1.873, 3.788, 20.905], [1.874, 0.287, 20.907], [9.206, 0.438, 12.978], [4.83, 8.482, 14.738], [10.281, 4.587, 14.989], [6.892, 4.865, 12.509], [4.957, 3.955, 11.787], [4.913, 1.009, 13.675], [9.281, 1.165, 9.49], [7.274, 6.703, 13.054], [3.996, 1.975, 12.226], [4.187, 8.918, 16.748], [7.624, 7.181, 14.863], [1.564, 1.986, 16.712], [3.012, 6.971, 14.883], [5.846, 2.604, 14.232], [5.375, 4.603, 15.139]]}, "run_times": ["melt and quench of 2 cells with the learned potential PET-MAD, 64 runs (159 atoms): 3,221 to 5,228 s each on 4 vCPUs (AMD EPYC, Intel Xeon).", "r²SCAN relaxation, 124 runs (159 atoms): 97 to 925 s each on 16 vCPUs (AMD EPYC, Intel Xeon).", "HSE06 single point, 4 runs (159 atoms): 355 to 766 s each on 16 vCPUs (AMD EPYC, Intel Xeon)."]}